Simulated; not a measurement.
{"formula": "CdIn4As4Se", "space_group": "R3m", "property": "point defect", "of": {"defect": "Cd vacancy"}, "method": {"name": "HSE06 supercell at one k-point, with the atoms held where r²SCAN+rVV10 left them after a search in PBEsol, and corrected for its size, with a higher spin's energy counted from its closed shell's by a second code", "program": "VASP 6.6.1, with our DFT code for the band gap and the permittivities, our DFT code for the step to the valence-band top, our DFT code for the energy of a higher spin against its closed shell, and pydefect 0.10.1 for the correction", "known_error": "This sort of defect wasn't checked systematically, but donors' levels deeper than 0.1 eV were 0.3 eV from measured ones on average, and anion vacancies' 0.5 eV. Any check of this hybrid's levels against measurement, here or in the notes, used r²SCAN's step from the supercell's highest filled level to the valence-band top. None was repeated with the hybrid's own step, which is used here. That step is calculated in our DFT code, and is taken to be the same in VASP. None of those checks against measurement had a state whose energy was counted from its closed shell's by a second code, as one is here."}, "caution": "Some of these results are doubtful; see the notes after them.", "values": {"host_band_gap_eV": 0.43, "stable_charges": [0, -1, -2], "transition_levels": [{"charges": "0/-1", "above_valence_band_eV": null, "below_conduction_band_eV": null}, {"charges": "-1/-2", "above_valence_band_eV": null, "below_conduction_band_eV": null}]}, "structure": {"cell": {"a": 4.299, "c": 52.852}, "sites": [["Cd", "3a", 0, 0, 0], ["In", "3a", 0, 0, 0.1983], ["In", "3a", 0, 0, 0.3986], ["In", "3a", 0, 0, 0.5978], ["In", "3a", 0, 0, 0.7984], ["As", "3a", 0, 0, 0.049], ["As", "3a", 0, 0, 0.2484], ["As", "3a", 0, 0, 0.4488], ["As", "3a", 0, 0, 0.8486], ["Se", "3a", 0, 0, 0.6474]], "relaxed_in": "r²SCAN+rVV10", "starting_structure": "a calculated one, made by putting other elements into a structure from the Materials Project or the Crystallography Open Database and relaxing it with the learned potential PET-OMat"}, "ground_state": {"method": "r²SCAN+rVV10", "program": "our DFT code", "energy_above_hull_meV_per_atom": 8, "magnetic_order": "none"}, "notes_on_the_results": {"notes": ["Charges from +2 to −2 were calculated, in a supercell of 70 atoms whose images lie 11.4 Å apart. There, at one mean-value k-point, away from Γ, VASP relaxed 21 defect structures with PBEsol, and then, with r²SCAN+rVV10, the best at each charge that the defect held. A relaxation stops, often at its first step in the second functional, once it is predicted to gain under 4 meV more in the first or 8 meV in the second, and that gain is counted. One that runs out of steps may have up to 50 meV left. The size correction (after Kumagai and Oba) uses a static permittivity of 12.9 to 13.0 by axis, from our DFT code's perturbation theory with r²SCAN. That functional gives this crystal a direct gap of only 0.16 eV, so the permittivity is a rough one, from a coarse k-mesh that avoids the points of high symmetry.", "VASP then ran HSE06 on three of the defect's structures and on the perfect cell, with the atoms held. Those are the states that were stable in r²SCAN or might become so, and the hybrid hasn't tested any other charge. The valence-band top is the perfect cell's highest level, moved by HSE06's own step from its k-point to the true top, and the gap of 0.4 eV is HSE06's by our DFT code. The step from the perfect cell's highest filled level to the valence-band top is 0.24 eV, by two HSE06 runs in our DFT code on r²SCAN+rVV10's structures: the perfect supercell at its one k-point, and the crystal's own cell on a k-mesh. Having only one k-point shifts that level, usually downwards through the exact exchange, and counting the step from it cancels that error.", "A carrier is widely spread in the hybrid. In so small a cell its exchange with itself and the size correction then make its level too deep, so that isn't settled. In our tests such acceptors came out 0.15 to 0.35 eV deeper than measured.", "As the Fermi level rises through the gap, the defect's charge goes from 0 to −1, then −2. (0/−1) isn't settled, and came out 0.15 eV above the valence-band top and 0.28 eV below the conduction-band bottom. (−1/−2) isn't settled, and came out 0.22 eV above the valence-band top and 0.22 eV below the conduction-band bottom. No positive state was found to be stable in the gap.", "Counting from the valence-band top, the study from r²SCAN+rVV10's energies, in the same gap, has (0/−1) not settled; (−1/−2) at 0.12 eV.", "At a charge of −2, its nearest As (at first 2.59 Å away) moves about 0.4 Å inwards, and its 3 nearest Se (at first 2.68 Å away) move about 0.25 Å inwards. At a charge of −1, with one unpaired electron and 71% of the atoms' spin on seven As, its nearest As (at first 2.59 Å away) moves about 0.4 Å inwards, and its 3 nearest Se (at first 2.68 Å away) move about 0.25 Å inwards. At a charge of 0, with two unpaired electrons and 38% of the atoms' spin on one As, its nearest As (at first 2.59 Å away) moves about 0.05 Å outwards, and its 3 nearest Se (at first 2.68 Å away) move about 0.25 Å inwards.", "Where a closed shell's last filled and first empty orbitals lay close in energy and were at least partly localised, our DFT code relaxed it in r²SCAN+rVV10 both without spin and as a triplet. For the charge of 0, where they lay 0.21 eV apart, the triplet was then relaxed in VASP too, and there it lies 0.09 eV lower than the closed shell, and so takes its place. So the spin at 0 is unsure in r²SCAN+rVV10. Our DFT code then ran HSE06 on both spins, each held at its own structure in r²SCAN+rVV10. The higher spin's energy is VASP's for the closed shell plus our DFT code's difference, and its atoms' spins are our DFT code's, by Hirshfeld's partition. In HSE06 the triplet at 0 is 0.26 eV lower than the closed shell, and takes its place. No state with opposed spins and no net moment was sought.", "At a charge of 0 a carrier has a wide orbital, which in so small a cell gains up to 0.07 eV too much by exchange with itself, so it may be bound that much less.", "At a charge of 0 or above, the vacancy's holes can bond the anions around it in many ways. So further starting structures brought those anions together, or moved one towards the empty site. The most promising new structures, if any, were also relaxed in r²SCAN+rVV10, and count where it finds them clearly lower. A still lower one isn't ruled out. That near the conduction-band bottom, and at so high a charge, (−1/−2) may not lie in the gap at all, given the error of the correction for the cell's size.", "Each charge's spin was chosen at a k-point that splits degenerate levels, and in PBEsol unless another came close there or a triplet was run as above, so a higher one may be the true one.", "The remaining notes are on the crystal's structure and ground state.", "In r²SCAN+rVV10, a gap as narrow as this crystal's is often half the real one, or less."]}, "run_times": {"this_property": ["Our DFT code, r²SCAN single point, 2 runs (10 atoms): 9 s (49 k-points) and 22 s (169 k-points) on 4 vCPUs (AMD EPYC).", "Our DFT code, r²SCAN single point with band energies, 3 runs (10 atoms, 100 k-points): from 14 s (bands at 8 k-points) to 24 s (bands at 55 k-points) on 4 vCPUs (AMD EPYC), summing to 55 s.", "Our DFT code, HSE06 single point (10 atoms, 64 k-points): 96 s on 16 vCPUs (Intel Xeon).", "Our DFT code, HSE06 single point with band energies (10 atoms, 64 k-points, bands at 3 k-points): 1.9 min on 16 vCPUs (Intel Xeon 6975P-C).", "Our DFT code, r²SCAN single point with band energies (10 atoms, 100 k-points, bands at 4 k-points): 31 s on 4 vCPUs (Intel Xeon Platinum 8124M).", "Our DFT code, r²SCAN DFPT permittivity and Born charges with their ground state (10 atoms, 25 k-points): 6.9 min on 4 vCPUs (AMD EPYC).", "Our DFT code, r²SCAN DFPT Γ-point phonons with their ground state (10 atoms, 25 k-points): 43 min on 4 vCPUs (Intel Xeon Platinum 8488C).", "pydefect, finite-size charge corrections, 21 runs: 2 to 4 s each on 4 vCPUs, summing to 56 s.", "Our DFT code, r²SCAN+rVV10 relaxation of a supercell's atoms, to compare its spins (69 atoms, 1 k-point, 1 step): 2.4 min on 4 vCPUs (Intel Xeon).", "Our DFT code, r²SCAN+rVV10 relaxation of a supercell's atoms, to compare its spins (69 atoms, 1 k-point, spin-polarised, 4 steps): 4.6 min on 16 vCPUs (Intel Xeon).", "Our DFT code, HSE06 single point of a supercell, to compare its spins, 2 runs (69 atoms, 1 k-point): 3.4 min and 6.0 min (spin-polarised) on 4 vCPUs (Intel Xeon).", "Our DFT code, HSE06 single point of the perfect supercell for the step to the valence-band top (70 atoms, 1 k-point): 20 s on 16 vCPUs (Intel Xeon).", "Our DFT code, HSE06 single point with band edges for the step to the valence-band top (10 atoms, 98 k-points): 20 s on 16 vCPUs (Intel Xeon).", "Its runs, timed or not, include those on the perfect crystal, and the semilocal search for the defect's structures."]}}